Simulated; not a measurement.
{"material": "amorphous Hf₄₅Al₂₆Nb₂₃Si₆ oxide", "family": "amorphous high-κ oxides", "design": {"base": "Hf", "second": "Nb", "second_percent": 23, "third": "Al", "third_percent": 26, "fourth": "Si", "fourth_percent": 6, "nitrogen": 0}, "nominal_atomic_percent": {"Al": 8.71, "Hf": 15.08, "Nb": 7.71, "O": 66.5, "Si": 2.01}, "method": "One cell of this glass, which learned potentials quenched from the melt and DFT then relaxed. One cell's values scatter about the glass's. Springs kept the hot anions from pairing. So fast a quench leaves more disorder than a real glass has, and the composition may really crystallise or unmix. VASP then calculated the cells in r²SCAN+rVV10 at one k-point, without spin. A cell counts as relaxed if no force is over 0.15 eV/Å. A learned potential proposes how the ions follow a strain or a field, and directions in which it slides are pinned. That can leave one cell's modulus a fifth too high. The moduli are Voigt's averages, an upper bound. Neighbours are counted within 1.32 times the cation's usual distance to its three nearest anions, and their means are over the cations. The mean bond length averages each kind of bond's median. The formation energy is from the elements' crystals and molecules, whose runs had their own cutoff and k-meshes, with no correction. The electrons' responses are plain r²SCAN's. The spectrum is of independent electrons on a finer mesh, with the empty bands raised by HSE06's shift. Tauc's line is fitted where α is 30,000 to 200,000 per cm, and no gap is given where it ends well below the cells' lowest transitions. The index is at 633 nm, from ε∞ in a finite field, with that spectrum's dispersion.", "check_against_measurements": {"summary": "Against measurements on dense films and bulk glasses of oxides and oxynitrides, this method's mean error, and its root-mean-square error in a change, were: density 1% low and 5% (45 cases); Young's modulus 18% low and 21% (29 cases); index 1% high and 3% (34 cases); dielectric constant κ 3% low and 37% (76 cases); Tauc gap 13% low and 23% (31 cases, and 1 with no value). Over amorphous materials of all sorts, they were 1% high and 2% for 50 bond lengths, and 1% high and 13% for 53 coordination numbers. No formation energy or thermal conductivity was compared.", "properties": {"density": {"bar": "met", "least_change_taken_as_resolved": "12%"}, "Young's modulus": {"bar": "missed, with an error in a change of 21% (23% among films), against a bar of 11% and 64% for predicting no change", "least_change_taken_as_resolved": "26%"}, "refractive index": {"bar": "missed, with an error in a change of 4.1% among films, against a bar of 3.5% and 19% for predicting no change", "least_change_taken_as_resolved": "7%"}, "dielectric constant κ": {"bar": "missed, with an error in a change of 37% (45% among films), against a bar of 15% and 90% for predicting no change", "least_change_taken_as_resolved": "57%"}, "Tauc gap": {"bar": "missed, with an error in a change of 23%, against a bar of 9% and 39% for predicting no change", "least_change_taken_as_resolved": "26%"}, "mean bond length": {"bar": "missed, with an error in a change of 2.7% among films, against a bar of 2% and 22% for predicting no change", "least_change_taken_as_resolved": "4%"}, "mean coordination number": {"bar": "missed, with an error in a change of 13% (15% among films), against a bar of 10% and 69% for predicting no change", "least_change_taken_as_resolved": "17%"}}}, "atoms_in_the_cell": {"Al": 9, "Hf": 15, "Nb": 7, "O": 65, "Si": 2}, "density_g_per_cm3": 6.304, "youngs_modulus_gpa": 140.248, "mean_coordination": 5.636, "mean_bond_length_angstrom": 1.985, "formation_energy_ev_per_atom": -3.361, "static_dielectric_constant": 15.728, "refractive_index": 1.984, "tauc_gap_ev": 4.61, "bulk_modulus_gpa": 116.262, "shear_modulus_gpa": 53.985, "electronic_dielectric_constant": 3.81, "hse06_gap_between_levels_at_gamma_ev": 4.703, "failures": [], "structure_from_the_learned_potential": {"cubic_cell_side_angstrom": 10.726, "positions_angstrom": {"Al": [[7.292, 6.92, 1.515], [3.109, 6.515, 6.016], [1.497, 1.126, 7.006], [2.193, 7.646, 3.28], [8.131, 3.876, 0.998], [1.354, 4.335, 7.834], [9.122, 0.84, 1.385], [9.173, 10.412, 4.0], [6.38, 0.222, 5.388]], "Hf": [[5.157, 3.186, 5.72], [6.563, 9.766, 10.206], [5.644, 6.129, 4.301], [9.228, 7.992, 9.333], [10.596, 5.436, 3.158], [7.99, 3.048, 3.932], [4.647, 8.99, 3.103], [6.472, 2.191, 8.49], [6.182, 0.907, 2.335], [1.194, 6.567, 10.413], [7.674, 5.084, 9.106], [4.217, 5.473, 8.694], [3.656, 8.653, 10.721], [9.679, 2.794, 7.204], [9.066, 10.326, 7.297]], "Nb": [[10.418, 6.711, 6.6], [1.006, 10.521, 10.121], [5.915, 8.053, 7.364], [2.801, 4.124, 3.65], [0.211, 3.438, 10.724], [2.937, 1.363, 1.669], [5.225, 3.889, 1.149]], "O": [[7.652, 7.929, 0.074], [0.086, 10.257, 4.472], [4.854, 1.933, 1.085], [9.111, 9.36, 2.569], [2.297, 0.415, 5.67], [8.154, 10.531, 5.468], [0.992, 3.762, 3.681], [6.601, 4.336, 4.812], [7.526, 0.275, 0.872], [10.427, 2.749, 9.144], [6.809, 5.288, 1.029], [3.073, 3.344, 1.912], [10.114, 9.858, 9.111], [2.029, 5.949, 3.7], [8.616, 1.129, 3.093], [6.283, 1.781, 4.271], [6.222, 10.058, 3.774], [8.965, 4.273, 2.69], [8.612, 6.524, 8.122], [3.263, 7.89, 1.853], [9.853, 6.138, 4.928], [9.287, 2.879, 5.3], [3.553, 2.725, 4.646], [4.18, 7.233, 7.271], [4.035, 7.48, 4.48], [4.747, 4.898, 2.743], [7.571, 9.115, 8.44], [3.197, 6.737, 10.043], [1.794, 0.529, 8.621], [6.813, 3.386, 10.202], [10.498, 4.822, 7.229], [0.476, 7.588, 2.779], [9.132, 4.799, 10.491], [2.86, 10.625, 0.417], [6.512, 7.015, 5.929], [1.69, 8.739, 10.183], [1.316, 2.835, 7.024], [10.267, 7.837, 0.429], [4.191, 0.305, 2.759], [6.894, 2.912, 2.028], [0.604, 5.175, 1.174], [4.305, 4.388, 10.408], [9.397, 2.52, 0.877], [5.701, 9.579, 6.413], [2.703, 5.288, 7.357], [4.063, 5.106, 5.245], [5.054, 3.726, 7.715], [5.046, 8.744, 9.276], [9.699, 8.44, 6.862], [8.88, 6.784, 2.318], [10.551, 0.033, 0.834], [1.748, 0.966, 3.05], [2.494, 9.301, 3.83], [1.429, 7.139, 6.051], [10.481, 0.871, 6.871], [1.426, 2.021, 0.366], [0.257, 7.0, 8.77], [5.799, 0.666, 9.451], [7.88, 3.741, 7.713], [5.309, 9.427, 1.11], [6.042, 6.25, 8.768], [1.419, 4.643, 9.582], [8.236, 1.291, 8.039], [6.128, 7.399, 2.786], [5.844, 1.496, 6.619]], "Si": [[1.634, 10.609, 4.321], [9.847, 8.06, 2.004]]}}, "structure_relaxed_by_dft": {"cubic_cell_side_angstrom": 10.712, "positions_angstrom": {"Al": [[7.293, 6.93, 1.516], [3.094, 6.506, 6.009], [1.514, 1.123, 6.997], [2.206, 7.62, 3.283], [8.159, 3.861, 0.996], [1.355, 4.316, 7.847], [9.113, 0.828, 1.389], [9.136, 10.394, 4.002], [6.366, 0.222, 5.38]], "Hf": [[5.14, 3.18, 5.701], [6.568, 9.76, 10.183], [5.604, 6.109, 4.281], [9.261, 8.004, 9.317], [10.57, 5.453, 3.17], [7.964, 3.05, 3.919], [4.62, 8.988, 3.081], [6.46, 2.206, 8.472], [6.171, 0.897, 2.323], [1.22, 6.574, 10.412], [7.673, 5.103, 9.114], [4.207, 5.476, 8.672], [3.656, 8.657, 10.697], [9.669, 2.8, 7.198], [9.062, 10.333, 7.3]], "Nb": [[10.397, 6.702, 6.601], [1.033, 10.544, 10.126], [5.912, 8.038, 7.361], [2.711, 4.067, 3.676], [0.247, 3.443, 0.016], [2.914, 1.376, 1.688], [5.267, 3.911, 1.117]], "O": [[7.667, 7.927, 0.075], [0.063, 10.226, 4.469], [4.819, 1.983, 1.136], [9.076, 9.346, 2.57], [2.293, 0.38, 5.665], [8.136, 10.52, 5.471], [0.905, 3.753, 3.824], [6.576, 4.335, 4.792], [7.517, 0.28, 0.862], [10.484, 2.783, 9.118], [6.846, 5.294, 0.997], [2.874, 3.336, 1.923], [10.113, 9.869, 9.103], [2.015, 5.908, 3.605], [8.593, 1.126, 3.089], [6.262, 1.783, 4.253], [6.203, 10.04, 3.77], [8.97, 4.257, 2.672], [8.621, 6.523, 8.109], [3.251, 7.88, 1.831], [9.804, 6.132, 4.934], [9.241, 2.854, 5.304], [3.546, 2.679, 4.628], [4.179, 7.224, 7.246], [3.978, 7.442, 4.446], [4.754, 4.835, 2.71], [7.586, 9.115, 8.434], [3.214, 6.744, 10.014], [1.821, 0.506, 8.6], [6.799, 3.395, 10.19], [10.495, 4.812, 7.22], [0.474, 7.587, 2.802], [9.159, 4.769, 10.469], [2.868, 10.602, 0.433], [6.474, 7.005, 5.9], [1.695, 8.735, 10.163], [1.37, 2.833, 7.007], [10.277, 7.815, 0.434], [4.176, 0.309, 2.756], [6.921, 2.898, 2.004], [0.609, 5.155, 1.184], [4.282, 4.392, 10.395], [9.407, 2.496, 0.855], [5.704, 9.574, 6.418], [2.686, 5.294, 7.354], [4.024, 5.081, 5.222], [5.057, 3.732, 7.697], [5.056, 8.736, 9.252], [9.707, 8.44, 6.889], [8.877, 6.776, 2.315], [10.525, 10.706, 0.84], [1.713, 0.965, 3.055], [2.485, 9.291, 3.799], [1.417, 7.113, 6.005], [10.483, 0.886, 6.869], [1.421, 1.933, 0.326], [0.284, 6.982, 8.759], [5.796, 0.684, 9.452], [7.883, 3.755, 7.733], [5.312, 9.436, 1.106], [6.035, 6.255, 8.756], [1.452, 4.646, 9.593], [8.239, 1.313, 8.04], [6.098, 7.371, 2.763], [5.854, 1.5, 6.608]], "Si": [[1.614, 10.579, 4.313], [9.845, 8.06, 2.005]]}}, "run_times": ["melt and quench on the learned potential PET-MAD-S 1.6 (with VASP's single points, to correct its pressure), 6 runs (96 to 99 atoms): 6,571 to 7,420 s each on 4 vCPUs (AMD EPYC).", "r²SCAN+rVV10 relaxation in VASP, 6 runs (96 to 99 atoms): 323 to 1,221 s each on 16 vCPUs (AMD EPYC, Intel Xeon).", "r²SCAN response to a field in VASP, 4 runs (98 to 99 atoms): 1,898 to 2,838 s each on 16 vCPUs (AMD EPYC).", "r²SCAN+rVV10 force constants in VASP, 4 runs (98 to 99 atoms): 460 to 1,072 s each on 16 vCPUs (AMD EPYC, Intel Xeon).", "r²SCAN+rVV10 elastic constants in VASP, 6 runs (96 to 99 atoms): 1,086 to 1,754 s each on 16 vCPUs (AMD EPYC).", "HSE06 levels in VASP, 4 runs (98 to 99 atoms): 135 to 292 s each on 16 vCPUs (AMD EPYC, Intel Xeon).", "r²SCAN optical spectrum in VASP, 4 runs (98 to 99 atoms): 591 to 776 s each on 16 vCPUs (AMD EPYC)."]}